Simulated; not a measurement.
{"material": "amorphous Al₇₀Si₁₄Hf₉La₇ oxynitride with 16% N", "nominal_atomic_percent": {"Al": 28.05, "Hf": 3.61, "La": 2.81, "N": 9.59, "O": 50.34, "Si": 5.61}, "how_its_cells_were_made": "The learned potential PET-MAD-S 1.6 cooled 6 melts of about 102 atoms (starting temperature 3500 to 4000 K) at 77 to 88 K/ps, with its pressure corrected to DFT's, to 45% of their starting temperature, and then to 300 K in a few ps. VASP, in r²SCAN+rVV10 without spin, then relaxed each glass's atoms and volume at 0 K. Springs kept the hot anions from pairing. So fast a quench leaves more disorder than a real glass has, and the composition may really crystallise or unmix.", "cell": "Number 6 of 6. One cell's values scatter about the glass's.", "atoms_in_the_cell": {"Al": 28, "Hf": 4, "La": 3, "N": 9, "O": 51, "Si": 5}, "structure": {"method": "A learned potential's quench, last relaxed in r²SCAN+rVV10 by our DFT code.", "cubic_cell_side_angstrom": 10.541, "positions_angstrom": {"Al": [[9.57, 9.47, 0.57], [7.26, 7.41, 1.17], [3.59, 0.91, 6.65], [0.13, 6.81, 1.56], [2.83, 6.73, 0.22], [4.7, 4.52, 9.78], [9.25, 6.64, 6.94], [4.32, 3.76, 6.79], [8.38, 4.83, 2.49], [2.49, 4.85, 2.63], [4.63, 8.29, 5.42], [4.25, 8.3, 2.34], [5.6, 6.09, 3.64], [1.21, 0.31, 7.98], [0.76, 0.83, 1.99], [0.52, 7.59, 9.04], [3.06, 8.93, 7.71], [5.63, 7.38, 9.48], [0.16, 4.86, 4.77], [4.28, 3.33, 3.98], [10.32, 9.32, 6.55], [6.27, 1.48, 7.91], [3.41, 6.25, 7.91], [1.04, 4.66, 7.16], [8.74, 1.53, 7.25], [7.21, 9.07, 6.77], [1.37, 4.33, 10.23], [6.21, 6.19, 6.93]], "Hf": [[1.76, 7.28, 4.94], [7.53, 3.93, 5.45], [6.56, 2.43, 1.57], [1.64, 2.02, 4.76]], "La": [[6.98, 9.91, 3.25], [8.41, 4.67, 9.41], [3.65, 1.47, 10.08]], "N": [[5.05, 5.17, 8.02], [0.1, 1.6, 3.48], [1.09, 8.94, 7.87], [1.58, 5.59, 1.14], [0.3, 6.14, 6.13], [7.89, 5.46, 6.66], [4.89, 2.06, 2.76], [5.93, 7.49, 2.51], [9.31, 4.1, 3.9]], "O": [[5.92, 0.47, 9.28], [10.07, 0.39, 7.18], [8.97, 6.2, 1.59], [1.85, 1.02, 6.51], [0.25, 3.15, 0.45], [4.04, 7.85, 8.73], [3.52, 7.98, 4.0], [7.01, 6.41, 10.22], [0.4, 4.32, 8.72], [7.32, 2.81, 7.43], [5.4, 6.61, 5.38], [3.59, 2.54, 5.53], [2.85, 0.53, 4.05], [8.99, 9.57, 4.26], [6.95, 4.94, 3.56], [7.34, 0.28, 7.12], [8.34, 8.77, 1.62], [1.98, 6.48, 9.15], [8.86, 8.36, 6.63], [2.5, 3.23, 3.31], [6.12, 8.74, 0.02], [5.62, 3.15, 10.4], [4.63, 2.09, 7.64], [6.94, 0.59, 0.99], [0.17, 7.46, 3.26], [7.82, 1.93, 3.21], [8.42, 9.81, 9.74], [5.51, 3.87, 5.39], [4.21, 5.02, 3.18], [1.62, 5.54, 3.98], [3.1, 7.4, 6.5], [3.07, 0.06, 8.4], [9.14, 2.14, 9.0], [6.44, 7.77, 7.77], [4.01, 9.73, 6.34], [2.49, 0.97, 1.56], [9.63, 6.66, 8.65], [2.79, 4.74, 7.06], [10.16, 0.69, 0.57], [0.75, 9.08, 5.02], [3.0, 8.1, 1.2], [0.12, 8.05, 0.2], [8.81, 2.21, 5.54], [3.05, 3.77, 9.93], [1.19, 1.47, 9.28], [4.6, 10.02, 2.35], [6.25, 9.07, 5.3], [0.71, 3.53, 5.82], [7.95, 3.8, 1.14], [4.46, 6.1, 10.5], [0.3, 9.7, 2.26]], "Si": [[3.72, 0.79, 2.73], [6.92, 10.13, 10.23], [10.37, 1.93, 10.02], [10.33, 9.03, 3.63], [9.24, 2.34, 3.92]]}}, "density": {"method": "The volume that VASP's r²SCAN+rVV10 gave after the learned potential's quench.", "known_error": "It was 4% from the measured density (root mean square) in 45 oxide glasses and dense films.", "g_per_cm3": 4.21}, "thermal_conductivity": {"method": "Calculated by the harmonic theory of Allen and Feldman, in r²SCAN+rVV10 without spin, by our plane-wave PAW DFT code. That relaxed the cell's atoms again at its volume, to 0.003 eV/Å, and found its force constants by perturbation theory, at 500 eV and Γ. They were interpolated to 4×4×4 wavevectors, with the long-ranged forces of the Born charges. A mode's diffusivity sums its couplings to the others by the heat flux, and we gave that sum's delta function a Gaussian's standard deviation of 1.5 meV, which is four spacings of the lower half of the modes. The modes have Bose–Einstein statistics, and the structure is frozen at every temperature. Anharmonicity, the long free paths of sound waves, any electrons' heat and a film's interfaces are left out.", "known_error": "It usually reads low, and it failed its check on films. For about 55 bulk oxide glasses at room temperature, it gave a median 0.8 of the measured value, and 0.65 to 1.1 for eight in ten. About a quarter of those were measured as diffusivities, which we multiplied by our own heat capacities. For 19 oxide and nitride films the median was 0.8 too, but that range was 0.5 to 1.6, and it predicted the changes between one laboratory's films no better than assuming none. In–Zn and In–Ga–Zn oxides read 0.45 to 0.75, and no oxide of Hf or Zr could be checked. Other temperatures are nearly unchecked, and the cold values can be much lower still, as Si₃N₄'s was at 100 K.", "at_300_k_w_per_m_k": 1.04, "along_x_y_and_z_at_300_k_w_per_m_k": [1.06, 1.08, 0.968], "by_temperature_w_per_m_k": {"100 K": 0.404, "150 K": 0.632, "200 K": 0.809, "250 K": 0.941, "300 K": 1.04, "400 K": 1.16, "500 K": 1.24, "600 K": 1.28}}, "dielectric_response": {"method": "Perturbation theory in r²SCAN+rVV10 by our DFT code, on a shifted 2×2×2 mesh, with the ions' part from the harmonic modes at Γ. One soft mode can dominate that part in a cell.", "known_error": "These weren't themselves checked against measurements. In 356 oxide cells both constants were a median 2% above those of a method in VASP, whose static constant erred by about 25% against measured oxides. That one was 1.6 to 1.8 times too high for five of nine films with much La or Zr, and only 0.4 to 0.6 of the four highest measured constants, those of Nb₂O₅, SrTa₂O₆, LaLuO₃ and a bismuth borate.", "electronic_dielectric_constant": 3.29, "static_dielectric_constant": 10.1, "mean_born_charges_e": {"Al": 2.77, "Hf": 4.41, "La": 4.06, "N": -2.32, "O": -2.01, "Si": 3.25}}, "run_times": ["r²SCAN+rVV10 relaxation, perturbation theory with a field and Allen–Feldman sums in our DFT code (100 atoms): 428 s on 16 vCPUs (AMD EPYC)."]}